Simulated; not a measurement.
{"formula": "LiBC", "space_group": "P6_3/mmc", "property": "relaxed structure and formation energy", "method": {"name": "r²SCAN", "program": "dft", "known_error": "On alloys and other crystals with few anions or none in our tests, it missed measured formation enthalpies by 0.05 eV per atom and volumes by 1.5% on average. Its competing phases and elements may have used any of our builds. Put on one zero, their energies agreed within 0.13 meV per atom in nine of ten, but about one magnetic run in fifty ended in another state."}, "notes": ["A learned potential took the relaxation's first steps, and DFT finished it. No distortion of lower symmetry was looked for, except any that an order of spins or orbitals brings, so the crystal may be unstable against one.", "The hull is built from a list of measured and predicted phases of these elements, in the same method. Most of those were relaxed by a learned potential and then loosely by DFT, which in a few left the potential's cell as it was.", "The formation energy is relative to bcc Li, α-rhombohedral B and graphite.", "Our list of phases has no other structure of this formula, so none was compared."], "structure": {"cell": {"a": 2.74, "c": 7.003}, "sites": [["Li", "2a", 0, 0, 0], ["B", "2c", "1/3", "2/3", 0.25], ["C", "2d", "1/3", "2/3", 0.75]], "relaxed_in": "r²SCAN", "before_relaxation": {"source": "a calculated one from the Materials Project", "space_group": "P6_3/mmc", "cell": {"a": 2.738, "c": 6.974}, "sites": [["Li", "2a", 0, 0, 0], ["B", "2c", "1/3", "2/3", 0.25], ["C", "2d", "1/3", "2/3", 0.75]]}}, "values": {"formation_energy_eV_per_atom": -0.448, "energy_above_hull_meV_per_atom": 0, "cohesive_energy_eV_per_atom": 5.58, "band_gap_eV": 1.09, "gap_is_direct": false, "least_direct_gap_eV": 1.61, "density_g_per_cm3": 2.17, "volume_Å3_per_atom": 7.59, "magnetic_order": "none", "dimensions_of_bonding": 3, "is_polar": false, "nearest_neighbours_Å": {"B–C": 1.58, "Li–B": 2.36}, "neighbours": {"Li": "6 B at 2.36 Å, 6 C at 2.36 Å and 6 Li at 2.74 Å", "B": "3 C at 1.58 Å and 6 Li at 2.36 Å", "C": "3 B at 1.58 Å and 6 Li at 2.36 Å"}, "lowest_mixture_of_other_formulas": [{"formula": "Li7B8C8", "space_group": "C2/m", "share_of_atoms": 0.57, "formation_energy_eV_per_atom": -0.375, "structure_is_from": "Alexandria"}, {"formula": "Li6B5C7", "space_group": "P-62m", "share_of_atoms": 0.347, "formation_energy_eV_per_atom": -0.369, "structure_is_from": "our own calculations"}, {"formula": "Li8B7", "space_group": "P-6m2", "share_of_atoms": 0.083, "formation_energy_eV_per_atom": -0.233, "structure_is_from": "our own calculations"}], "energy_above_that_mixture_meV_per_atom": -87}, "measured": ["The measured highest infrared-active phonon that isn't an LO mode is 1174 cm⁻¹, at room temperature, by infrared reflectivity, on a pressed powder pellet (Hlinka et al., arXiv:cond-mat/0309066, 2003)."], "notes_on_the_results": {"notes": ["Through its 6 C, Li shares faces with 2 Li, edges with 6 Li and 6 B, and corners with 12 Li (Li–C–Li 141°) and 6 B. Through its 3 C, B shares edges with 6 Li, and corners with 6 Li and 6 B (B–C–B 120°).", "The relaxed crystal is itself among the listed phases, one from the Materials Project, and the Materials Project or the COD lists a sample in its space group.", "No moments survive from a start with parallel spins.", "The band gap is indirect, from Γ to H. The least direct gap lies at H.", "At its size, the gap in r²SCAN is typically 20 to 40% too narrow, by our tests, and can be under half the real one."]}, "run_times": {"relaxation_and_ground_state": ["r²SCAN single point, 2 runs (6 atoms): 4 s (1,176 k-points) and 5 s (324 k-points, spin-polarised) on 4 vCPUs (AMD EPYC).", "r²SCAN relaxation (6 atoms, 324 k-points, 6 steps): 5 s on 4 vCPUs (Intel Xeon Platinum 8488C).", "r²SCAN single point with band energies, 6 runs (6 atoms, 324 k-points): from 5 s (bands at 13 k-points) to 6 s (bands at 121 k-points) on 4 vCPUs (AMD EPYC), summing to 31 s.", "Together these used 3.0 vCPU-minutes."]}}